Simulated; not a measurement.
{"formula": "Cu3Cr4Te8", "space_group": "Imm2", "property": "Bader charges", "method": {"name": "r²SCAN, with Bader's analysis of the density", "program": "our DFT code", "known_error": "In our tests on over 100 crystals, our DFT code's and VASP's mean charges of an element differed by 0.01 e in the median, and by about 0.3 e at most, in perchlorates, where our DFT code's match a calculation with all the electrons."}, "notes": ["Sites are numbered by element in the order of the structure's list, and are given only where an element's atoms differ by 0.05 e or more.", "A Bader charge is not an oxidation state: in a salt it's usually smaller, and in an alloy it also counts how the atoms share the space.", "Our own script averages the atoms' charges, and gives any maximum of the density on a bond between two like atoms of a non-metal or metalloid to those atoms.", "Electrons between the atoms, as in an electride, count as an atom's unless the density has a maximum there.", "The values leave out spin–orbit coupling.", "The remaining notes are on the crystal's structure and ground state.", "r²SCAN can give a metal moments that are too large, or that the real one lacks, and can choose the wrong order."], "structure": {"cell": {"a": 8.043, "b": 8.063, "c": 11.248}, "sites": [["Cu", "2a", 0, 0, 0], ["Cu", "2a", 0, 0, 0.2275], ["Cu", "2b", 0, 0.5, 0.2521], ["Cr", "4c", 0.2562, 0, 0.3801], ["Cr", "4d", 0, 0.241, 0.6296], ["Te", "4c", 0.2367, 0, 0.622], ["Te", "4c", 0.277, 0, 0.1232], ["Te", "4d", 0, 0.2392, 0.3833], ["Te", "4d", 0, 0.2646, 0.8714]], "relaxed_in": "r²SCAN", "starting_structure": "a calculated one from the Materials Project"}, "values": {"mean_charges_e": {"Cu": 0.2, "Cr": 1.0, "Te": -0.58}, "charges_of_unlike_sites_e": {"Cu1": 0.25, "Cu2": 0.11, "Cu3": 0.25}, "mean_basin_volumes_Å3": {"Cu": 15.9, "Cr": 12.3, "Te": 33.5}}, "ground_state": {"method": "r²SCAN", "program": "our DFT code", "energy_above_hull_meV_per_atom": 12, "magnetic_order": "ferromagnetic"}, "run_times": {"this_property": ["Our DFT code, r²SCAN single point with Bader charges (15 atoms, 6×6×6 k-mesh, spin-polarised): 42 s on 16 vCPUs (AMD EPYC)."]}}